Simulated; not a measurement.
{"formula": "SiC", "space_group": "R3m", "property": "point defect", "of": {"defect": "C vacancy", "site": ["C", "3a", 0, 0, 0.131]}, "method": {"name": "DD-RSH-CAM supercell at one k-point, with the atoms held where r²SCAN left them after a search in PBEsol, and corrected for its size", "program": "VASP 6.6.1, with our DFT code for the band gap and the permittivities, and pydefect 0.10.1 for the correction", "known_error": "Seven anion vacancies' levels were 0.2 eV from measured ones on average."}, "notes": ["The remaining notes are on the crystal's structure and ground state.", "The gap in r²SCAN is typically 20 to 30% too narrow, by our tests."], "structure": {"cell": {"a": 3.079, "c": 52.864}, "sites": [["Si", "3a", 0, 0, 0], ["Si", "3a", 0, 0, 0.0953], ["Si", "3a", 0, 0, 0.2381], ["Si", "3a", 0, 0, 0.381], ["Si", "3a", 0, 0, 0.5238], ["Si", "3a", 0, 0, 0.6191], ["Si", "3a", 0, 0, 0.8095], ["C", "3a", 0, 0, 0.0357], ["C", "3a", 0, 0, 0.131], ["C", "3a", 0, 0, 0.2739], ["C", "3a", 0, 0, 0.4168], ["C", "3a", 0, 0, 0.5595], ["C", "3a", 0, 0, 0.6548], ["C", "3a", 0, 0, 0.8453]], "relaxed_in": "r²SCAN", "starting_structure": "a calculated one from the Materials Project"}, "values": {"host_band_gap_eV": 2.96, "stable_charges": [2, 1, 0], "transition_levels": [{"charges": "+2/+1", "above_valence_band_eV": 1.92, "below_conduction_band_eV": 1.04}, {"charges": "+1/0", "above_valence_band_eV": 2.16, "below_conduction_band_eV": 0.8}]}, "ground_state": {"method": "r²SCAN", "program": "our DFT code", "energy_above_hull_meV_per_atom": 0, "magnetic_order": "none"}, "notes_on_the_results": {"notes": ["Charges from +4 to −2 were calculated, in a supercell of 126 atoms whose images lie 9.2 Å apart. There, at one mean-value k-point, away from Γ, VASP relaxed 20 defect structures with PBEsol, and then, with r²SCAN, the best at each charge that the defect held. A relaxation stops, often at its first step in the second functional, once it is predicted to gain under 4 meV more in the first or 8 meV in the second, and that gain is counted. One that runs out of steps may have up to 50 meV left. The size correction (after Kumagai and Oba) uses a static permittivity of 9.8 to 10.2 by axis. Of three sites it is on the one that is lowest at a charge of +4, by 0.03 and 0.09 eV in PBEsol. Its other charges were started only there, and on another site its levels may differ. Of the seven sites that C has, only three were calculated.", "VASP then ran DD-RSH-CAM on five of the defect's structures and on the perfect cell, with the atoms held. Those are the states that were stable in r²SCAN or might become so, and the hybrid hasn't tested any other charge. The valence-band top is the perfect cell's highest level, moved by r²SCAN's step from its k-point to the true top, and the gap of 3.0 eV is DD-RSH-CAM's by our DFT code. DD-RSH-CAM's share of exact exchange falls from 100% at short range to 15% at long range, which is the inverse of the crystal's electronic permittivity, and is half way between at 0.3 Å.", "As the Fermi level rises through the gap, the defect's charge goes from +2 to +1, then 0. (+2/+1) lies 1.92 eV above the valence-band top and 1.04 eV below the conduction-band bottom. (+1/0) lies 2.16 eV above the valence-band top and 0.80 eV below the conduction-band bottom. No negative state was found to be stable in the gap (though the crossing (0/−1) lies only 0.03 eV inside the conduction band).", "Counting from the valence-band top, the study from r²SCAN's energies, in HSE06's gap of 2.7 eV, has (+2/+1) at 1.72 eV; (+1/0) at 2.08 eV. That puts (+2/+1) 1.01 eV and (+1/0) 0.66 eV below HSE06's conduction-band bottom.", "At a charge of +2, its 4 nearest Si (at first 1.89 Å away) move about 0.15 Å outwards. At a charge of +1, with one unpaired electron and 51% of the atoms' spin on three Si, its 4 nearest Si (at first 1.89 Å away) move about 0.05 Å outwards. At a charge of 0, its 4 nearest Si (at first 1.89 Å away) move about 0.05 Å inwards."]}, "run_times": {"this_property": ["Our DFT code, r²SCAN DFPT permittivity and Born charges with their ground state (14 atoms, 64 k-points, further k-points of its own for the field's response): 12 s on 16 vCPUs (AMD EPYC).", "Our DFT code, RPA@r²SCAN dielectric matrix at one q-point with its ground state (14 atoms, 16 k-points, 1,298 empty bands, 150 eV screening cutoff): 26 s on 16 vCPUs (AMD EPYC).", "Our DFT code, DD-RSH-CAM single point (14 atoms, 64 k-points): 18 s on 16 vCPUs (AMD EPYC).", "Our DFT code, DD-RSH-CAM's screened stand-in single point with band energies (14 atoms, 64 k-points, bands at 1 k-point): 25 s on 16 vCPUs (AMD EPYC).", "Our DFT code, r²SCAN single point (14 atoms, 64 k-points): 6 s on 4 vCPUs (AMD EPYC).", "Our DFT code, HSE06 single point with band energies (14 atoms, 64 k-points, bands at 1 k-point): 23 s on 16 vCPUs (AMD EPYC).", "Our DFT code, r²SCAN single point with band energies (14 atoms, 169 k-points, bands at 4 k-points): 10 s on 4 vCPUs (AMD EPYC).", "Our DFT code, r²SCAN DFPT Γ-point phonons, permittivity and Born charges with their ground state (14 atoms, 64 k-points, further k-points of its own for the field's response): 23 s on 16 vCPUs (AMD EPYC).", "pydefect, finite-size charge corrections, 25 runs: 2 to 4 s each on 4 vCPUs, summing to 67 s.", "Its runs, timed or not, include those on the perfect crystal, and the semilocal search for the defect's structures."]}}